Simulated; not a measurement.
{"material": "amorphous SiO₂/largely crystalline HfO₂ with an oxide layer of 75% Ce and 25% Ta", "family": "dipole layers between amorphous silica and largely crystalline hafnia", "design": {"dopant": "Ce", "codopant": "Ta", "share": 25}, "added_cations_1e14_per_cm2": {"Ce": 5.44, "Ta": 1.81}, "method": "Learned potentials made this structure. NEP89 quenched the two films, and PET-MAD relaxed them, and then, with every mass set to 25 u, melted the middle of the stack at 5000 K, held it at 3200 K for 4.5 ps, cooled it to 1400 K in 9 ps and then to 100 K, and relaxed it. r²SCAN at 500 eV (PAW, Γ point, dipole correction) then relaxed it for up to 12 steps, towards 0.12 eV/Å. Atoms tagged 0 stayed where the potentials put them, and those tagged 2 moved as one body. The undoped stacks' and crystalline oxides' values were calculated beforehand in the DFT code, with the same PAW files. A threshold shift is the vacuum step of a blank, which is the same stack with a layer of HfO₂, less this stack's.", "check_against_measurements": "This method missed its check: for six elements, differences between mean shifts were 0.32 V off, where 0.25 was allowed and predicting no change gives 0.44. That supports a large change's direction, and not its size. The other quantities are unchecked. No measured shift was compared for Ce.", "limits": "There is no silicon channel, gate metal or fixed charge, and the layer was put at the interface by hand. The potentials have no explicit long-range electrostatics. PET-MAD's energies favour large dipoles more than r²SCAN's do, so it probably exaggerates differences between layers. The slab's free faces can set its gap. The melt's height is fixed by an assumed volume for each oxide, which the added thickness mostly repeats.", "note": "This is one small glass. Its step scatters from glass to glass by 0.6 to 1.2 V, depending on the layer, so only the mean of many is a prediction. A state's shares are as the DFT code divides it among the atoms, and another division would give other shares.", "zero_of_the_shifts": "The blank only adds HfO₂ to HfO₂, which should shift nothing, yet its vacuum step lies 0.26 ± 0.05 V from that of the stack with no layer, for an unknown cause. So the zero of these shifts is unsure by about that much, and those from the blank were mostly more negative than the measured ones.", "threshold_shift_of_all_cells_V": {"mean": -0.373, "standard_error": 0.055, "cells": 120, "mean_from_the_stack_with_no_layer": -0.098}, "r2SCAN": {"vacuum_step_hafnia_less_silica_eV": -1.141, "slab_gap_eV": 0.677, "highest_filled_state_shares": {"Si": 0.0, "O": 0.94, "Hf": 0.06, "Ta": 0.0, "Ce": 0.0}, "lowest_empty_state_shares": {"Si": 0.0, "O": 0.04, "Hf": 0.0, "Ta": 0.0, "Ce": 0.96}, "threshold_shift_V": -0.02, "largest_force_left_eV_per_angstrom": 0.134, "dopants": {"Ce": {"effective_coordination_number": 5.4, "oxygen_bond_angstrom": 2.255, "share_of_its_oxygens_on_Si": 0.4, "share_of_its_oxygens_on_Hf": 0.36}, "Ta": {"effective_coordination_number": 4.66, "oxygen_bond_angstrom": 1.933, "share_of_its_oxygens_on_Si": 0.1, "share_of_its_oxygens_on_Hf": 0.5}}, "Si_O_Si_bridges": 43, "oxygens_on_one_Si": 10, "O_O_bonds": 0}, "structure_from_the_learned_potentials": {"cell_angstrom": [10.5, 10.5, 30.0], "elements": "Si Si O O Si O Si O Si Si O O O O O O Si O O Si O O Si O O O O O Si O O O O Si O O Si Si O O Si O Si Si O O Si Si O O O O O O Si O O O O O O O Si O O Si O Si Si O O Si O O O O O O Hf O Hf O O O Hf O O O O O O O Hf O O Hf O O O Hf O Hf Hf Hf Hf O Hf O Hf Hf O Hf O O O O O Hf O O Hf Hf O O Hf Hf O O O O O O O O O Hf Hf O O O Hf O Hf Hf O Ta Ce O O Ce O O O Ta O Ce O Ce O O O O Ce O O O O O Ce", "tags": "0101000011100001110111100100111111100110000111000101011000111001111011102221111221112111112212221111212212212112212121122121211112111222112111121111111111111111111111111", "positions_angstrom": [[4.026, 0.804, 6.233], [9.311, 3.958, 10.851], [7.85, 9.579, 5.387], [6.27, 7.813, 9.511], [6.425, 9.243, 6.144], [7.815, 1.216, 8.601], [9.622, 6.257, 6.062], [5.628, 2.714, 8.88], [3.173, 5.867, 10.005], [3.078, 1.769, 14.144], [10.43, 4.445, 13.948], [0.784, 2.546, 5.542], [5.471, 4.987, 5.593], [0.204, 5.222, 5.362], [9.85, 6.064, 7.681], [4.209, 6.565, 8.977], [6.959, 2.133, 9.659], [1.515, 10.175, 9.683], [6.724, 6.075, 7.654], [5.845, 6.368, 9.03], [10.154, 4.421, 9.602], [3.585, 4.282, 10.189], [0.558, 3.185, 13.192], [9.876, 7.841, 5.715], [8.093, 5.905, 5.552], [5.45, 9.414, 11.38], [2.8, 4.302, 5.481], [1.184, 4.244, 7.555], [6.774, 8.618, 10.782], [3.539, 0.556, 13.108], [1.653, 6.064, 9.403], [2.791, 2.145, 9.055], [8.457, 0.56, 12.631], [4.021, 3.272, 8.97], [6.158, 5.329, 10.249], [3.598, 0.368, 7.766], [8.024, 10.09, 8.51], [2.96, 7.725, 12.531], [3.392, 6.505, 11.518], [4.524, 2.376, 6.077], [1.084, 0.961, 5.845], [5.212, 10.276, 5.76], [9.383, 9.387, 5.957], [9.953, 0.421, 13.203], [10.381, 3.078, 11.71], [7.35, 7.009, 16.505], [1.238, 4.073, 5.943], [2.177, 0.593, 8.555], [4.113, 4.438, 7.734], [4.17, 8.497, 13.386], [6.049, 7.687, 5.746], [2.489, 8.944, 11.584], [2.629, 0.649, 5.364], [7.947, 9.557, 10.062], [7.007, 1.312, 12.558], [6.734, 9.429, 7.747], [9.28, 9.691, 7.562], [1.032, 0.646, 7.433], [8.019, 3.214, 10.235], [4.418, 2.381, 14.899], [10.466, 8.315, 11.354], [10.432, 10.447, 5.264], [4.257, 4.004, 6.176], [6.477, 1.363, 11.006], [8.797, 5.235, 11.703], [1.053, 9.51, 11.121], [0.518, 0.27, 12.003], [0.467, 5.274, 8.575], [4.748, 9.947, 12.781], [7.334, 7.513, 11.843], [2.15, 2.84, 13.266], [6.55, 6.152, 6.06], [5.552, 9.805, 23.924], [8.018, 8.386, 22.582], [3.003, 9.928, 24.038], [8.53, 9.96, 16.532], [10.234, 1.903, 13.956], [0.24, 1.164, 22.005], [2.741, 3.08, 18.811], [0.026, 9.956, 24.081], [9.854, 1.382, 23.728], [6.793, 6.408, 20.48], [0.258, 8.214, 22.014], [9.418, 2.856, 16.528], [9.621, 4.719, 23.595], [3.895, 4.66, 18.268], [9.462, 2.92, 19.919], [9.408, 6.582, 20.135], [9.419, 1.083, 18.283], [0.277, 4.767, 21.93], [3.114, 6.586, 23.965], [8.042, 4.534, 22.411], [5.483, 1.546, 19.837], [0.618, 3.045, 23.874], [8.487, 6.412, 24.056], [6.774, 9.99, 22.355], [3.191, 6.431, 16.45], [3.532, 8.415, 18.261], [5.467, 4.925, 21.982], [2.676, 6.376, 18.54], [5.582, 1.33, 22.119], [4.944, 8.448, 19.758], [4.257, 8.268, 23.476], [1.947, 3.041, 22.349], [8.02, 9.995, 18.62], [2.77, 8.295, 22.062], [1.659, 9.992, 22.431], [1.366, 4.628, 18.48], [4.309, 1.082, 23.729], [0.227, 1.096, 19.883], [1.453, 6.552, 20.285], [9.679, 8.061, 23.633], [0.427, 6.471, 23.937], [5.402, 8.471, 21.765], [2.848, 4.833, 22.121], [8.816, 4.86, 18.375], [5.835, 1.772, 24.736], [5.309, 4.868, 19.908], [6.592, 8.475, 18.693], [8.705, 2.991, 24.437], [6.983, 6.36, 22.538], [10.38, 4.765, 19.852], [8.093, 0.902, 23.007], [1.439, 2.846, 20.377], [4.377, 4.969, 23.63], [7.817, 6.644, 18.706], [1.05, 7.459, 17.951], [4.122, 6.599, 19.997], [6.112, 5.668, 18.184], [3.533, 3.046, 23.799], [1.406, 9.912, 20.294], [9.428, 9.865, 20.065], [1.635, 1.345, 18.263], [5.606, 6.798, 23.912], [2.787, 1.177, 22.207], [1.741, 6.496, 22.367], [8.22, 2.892, 18.285], [6.843, 0.02, 20.359], [6.065, 4.324, 24.416], [4.116, 3.062, 20.324], [3.272, 10.425, 17.75], [5.068, 5.514, 14.125], [0.142, 8.166, 19.697], [6.894, 2.839, 23.497], [6.643, 3.268, 19.631], [8.61, 8.198, 15.837], [1.714, 7.761, 15.745], [8.206, 8.29, 14.057], [7.236, 1.452, 15.278], [5.381, 5.508, 16.131], [1.778, 7.277, 13.536], [9.105, 8.192, 18.166], [2.097, 1.379, 15.378], [5.702, 1.652, 16.215], [4.739, 10.481, 16.38], [0.164, 0.856, 16.239], [1.612, 9.717, 16.706], [6.439, 5.344, 12.364], [7.725, 5.439, 14.12], [4.25, 10.392, 19.612], [7.107, 2.89, 13.006], [10.304, 9.939, 14.439], [9.52, 7.017, 12.891], [5.995, 0.317, 13.371], [10.138, 7.162, 15.394], [6.545, 3.531, 16.552], [6.775, 1.21, 18.046], [4.252, 1.895, 17.973], [8.363, 3.512, 14.83]]}, "structure_after_r2SCAN": {"cell_angstrom": [10.5, 10.5, 30.0], "elements": "Si Si O O Si O Si O Si Si O O O O O O Si O O Si O O Si O O O O O Si O O O O Si O O Si Si O O Si O Si Si O O Si Si O O O O O O Si O O O O O O O Si O O Si O Si Si O O Si O O O O O O Hf O Hf O O O Hf O O O O O O O Hf O O Hf O O O Hf O Hf Hf Hf Hf O Hf O Hf Hf O Hf O O O O O Hf O O Hf Hf O O Hf Hf O O O O O O O O O Hf Hf O O O Hf O Hf Hf O Ta Ce O O Ce O O O Ta O Ce O Ce O O O O Ce O O O O O Ce", "tags": "0101000011100001110111100100111111100110000111000101011000111001111011102221111221112111112212221111212212212112212121122121211112111222112111121111111111111111111111111", "positions_angstrom": [[4.026, 0.804, 6.233], [9.331, 3.957, 10.854], [7.85, 9.579, 5.387], [6.276, 7.815, 9.475], [6.425, 9.243, 6.144], [7.815, 1.216, 8.601], [9.622, 6.257, 6.062], [5.628, 2.714, 8.88], [3.202, 5.871, 9.96], [3.343, 1.897, 13.971], [10.795, 4.604, 13.727], [0.784, 2.546, 5.542], [5.471, 4.987, 5.593], [0.204, 5.222, 5.362], [9.85, 6.064, 7.681], [4.215, 6.575, 8.92], [6.973, 2.151, 9.645], [1.538, 10.122, 9.645], [6.724, 6.075, 7.654], [5.847, 6.372, 9.006], [10.137, 4.457, 9.605], [3.584, 4.291, 10.174], [0.798, 3.244, 13.033], [9.876, 7.841, 5.715], [8.093, 5.905, 5.552], [5.429, 9.5, 11.243], [2.8, 4.302, 5.481], [1.184, 4.244, 7.555], [6.746, 8.645, 10.733], [3.716, 0.642, 12.973], [1.663, 6.058, 9.408], [2.788, 2.141, 9.068], [8.626, 0.695, 12.649], [4.02, 3.269, 8.965], [6.166, 5.334, 10.212], [3.598, 0.368, 7.766], [8.024, 10.09, 8.51], [3.132, 7.769, 12.459], [3.49, 6.534, 11.456], [4.524, 2.376, 6.077], [1.084, 0.961, 5.845], [5.212, 10.276, 5.76], [9.383, 9.387, 5.957], [10.124, 0.498, 13.188], [10.461, 3.065, 11.642], [7.847, 7.373, 16.362], [1.238, 4.073, 5.943], [2.177, 0.593, 8.555], [4.113, 4.438, 7.734], [4.298, 8.569, 13.356], [6.049, 7.687, 5.746], [2.648, 9.001, 11.543], [2.629, 0.649, 5.364], [7.971, 9.542, 10.06], [7.125, 1.339, 12.53], [6.734, 9.429, 7.747], [9.28, 9.691, 7.562], [1.032, 0.646, 7.433], [8.041, 3.229, 10.231], [4.704, 2.444, 14.71], [10.7, 8.19, 11.369], [10.432, 10.447, 5.264], [4.257, 4.004, 6.176], [6.552, 1.359, 10.999], [8.894, 5.205, 11.8], [1.172, 9.465, 11.094], [0.624, 0.22, 11.968], [0.467, 5.274, 8.575], [4.875, 10.002, 12.693], [7.148, 7.573, 11.879], [2.396, 2.93, 13.059], [6.55, 6.152, 6.06], [6.162, 10.076, 23.783], [8.628, 8.656, 22.441], [3.613, 10.199, 23.896], [8.911, 10.244, 16.429], [10.519, 1.994, 13.876], [0.846, 1.411, 21.865], [3.281, 3.365, 18.708], [0.636, 10.227, 23.94], [10.464, 1.653, 23.587], [7.399, 6.639, 20.32], [0.863, 8.495, 21.861], [9.702, 3.04, 16.374], [10.231, 4.99, 23.454], [4.46, 4.926, 18.177], [10.027, 3.181, 19.824], [9.987, 6.866, 19.981], [9.894, 1.345, 18.209], [0.881, 5.058, 21.79], [3.724, 6.857, 23.824], [8.652, 4.805, 22.27], [6.015, 1.788, 19.732], [1.228, 3.316, 23.733], [9.097, 6.682, 23.914], [7.384, 10.261, 22.214], [3.748, 6.726, 16.349], [4.0, 8.66, 18.21], [6.085, 5.178, 21.842], [3.265, 6.622, 18.438], [6.192, 1.6, 21.978], [5.49, 8.72, 19.664], [4.867, 8.539, 23.335], [2.557, 3.312, 22.208], [8.512, 10.241, 18.502], [3.38, 8.566, 21.921], [2.269, 10.262, 22.29], [1.921, 4.896, 18.346], [4.919, 1.353, 23.587], [0.756, 1.362, 19.769], [2.034, 6.832, 20.141], [10.289, 8.332, 23.492], [1.037, 6.742, 23.796], [6.027, 8.713, 21.633], [3.458, 5.104, 21.98], [9.409, 5.094, 18.264], [6.445, 2.043, 24.595], [5.901, 5.12, 19.776], [7.115, 8.695, 18.574], [9.315, 3.262, 24.296], [7.593, 6.631, 22.397], [10.961, 5.046, 19.728], [8.703, 1.172, 22.866], [1.988, 3.128, 20.257], [4.987, 5.24, 23.489], [8.394, 6.895, 18.561], [1.592, 7.641, 17.794], [4.732, 6.854, 19.868], [6.781, 5.788, 18.013], [4.143, 3.317, 23.658], [2.005, 10.191, 20.076], [9.984, 10.113, 19.933], [2.088, 1.671, 18.14], [6.216, 7.069, 23.771], [3.397, 1.448, 22.066], [2.35, 6.766, 22.226], [8.759, 3.151, 18.248], [7.381, 0.254, 20.219], [6.675, 4.595, 24.275], [4.671, 3.325, 20.209], [3.622, 10.649, 17.806], [5.278, 5.73, 14.008], [0.701, 8.443, 19.544], [7.504, 3.11, 23.356], [7.199, 3.491, 19.548], [9.134, 8.51, 15.666], [2.246, 8.014, 15.723], [8.727, 8.19, 13.864], [7.47, 1.522, 15.163], [6.004, 5.834, 15.943], [1.98, 7.302, 13.494], [9.664, 8.48, 17.996], [2.367, 1.553, 15.211], [5.948, 1.812, 16.124], [4.975, 10.65, 16.327], [0.528, 1.115, 16.191], [1.937, 9.964, 16.734], [6.57, 5.51, 12.308], [7.845, 5.464, 14.313], [4.774, 10.649, 19.552], [7.178, 2.928, 12.933], [10.474, 10.053, 14.458], [10.113, 6.826, 13.027], [6.181, 0.252, 13.315], [10.636, 7.38, 15.398], [6.722, 3.705, 16.25], [7.222, 1.457, 17.923], [4.703, 2.119, 17.869], [8.495, 3.496, 14.669]]}, "run_times": ["melt and quench of 2 cells with the learned potential PET-MAD, 64 runs (169 atoms): 2,068 to 5,326 s each on 4 vCPUs (AMD EPYC, Intel Xeon).", "r²SCAN relaxation, 127 runs (169 atoms): 461 to 5,617 s each on 16 vCPUs (AMD EPYC, Intel Xeon).", "HSE06 single point, 4 runs (169 atoms): 771 to 1,297 s each on 16 vCPUs (AMD EPYC, Intel Xeon)."]}